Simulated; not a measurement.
{"formula": "Rb2CaCeO4", "space_group": "P2/m", "property": "elastic stiffness", "method": {"name": "r²SCAN, from the stresses under strains of about 1% with the atoms relaxed, at 0 K", "program": "dft", "known_error": "In our tests of r²SCAN on semiconductors and insulators without moments, the bulk modulus was typically 6% from the measured one (167 crystals), and the shear modulus 4%, mostly too high (57)."}, "notes": ["The constants are the independent ones, in Voigt's notation, with x along a and y in the plane of a and b.", "The first three moduli are a polycrystal's, as Hill's means of Reuss's and Voigt's bounds, and they give the sound speeds and the Debye temperature. The hydrostatic bulk modulus is a single crystal's, in the limit of zero pressure. The minimum conductivity is Cahill's estimate of what vibrations alone would carry in the same solid fully disordered, at high temperature, and isn't the crystal's.", "An elastically stable crystal can still have unstable vibrations.", "The remaining notes are on the crystal's structure and ground state.", "The gap in r²SCAN is typically 20 to 30% too narrow, by our tests."], "structure": {"cell": {"a": 6.07, "b": 3.595, "c": 6.788, "beta": 107.36}, "sites": [["Rb", "1a", 0, 0, 0], ["Rb", "1e", 0.5, 0.5, 0], ["Ca", "1f", 0, 0.5, 0.5], ["Ce", "1g", 0.5, 0, 0.5], ["O", "2m", 0.2483, 0, 0.6757], ["O", "2n", 0.285, 0.5, 0.3197]], "relaxed_in": "r²SCAN", "starting_structure": "a calculated one from the Alexandria database"}, "values": {"bulk_modulus_GPa": 75.3, "shear_modulus_GPa": 41.4, "young_modulus_GPa": 105, "poisson_ratio": 0.27, "elastically_stable": true, "elastic_constants_GPa": {"C11": 150, "C12": 50.3, "C13": 32.9, "C22": 161, "C23": 36.1, "C33": 134, "C44": 31.1, "C55": 28.0, "C66": 49.1, "C15": -4.6, "C25": 4.2, "C35": -1.6, "C46": 1.4}, "density_g_per_cm3": 4.88, "hydrostatic_bulk_modulus_GPa": 74.8, "bulk_modulus_bounds_GPa": [74.8, 75.8], "shear_modulus_bounds_GPa": [39.5, 43.3], "universal_anisotropy_index": 0.49, "bulk_over_shear_modulus": 1.82, "young_moduli_along_x_y_z_GPa": [129, 137, 122], "linear_compressibilities_along_x_y_z_per_TPa": [4.27, 3.66, 5.45], "longitudinal_sound_speed_km_per_s": 5.17, "transverse_sound_speed_km_per_s": 2.91, "mean_sound_speed_km_per_s": 3.24, "debye_temperature_K": 371, "minimum_lattice_thermal_conductivity_W_per_m_K": 0.9}, "ground_state": {"method": "r²SCAN", "program": "dft", "energy_above_hull_meV_per_atom": 0, "magnetic_order": "none"}, "run_times": {"this_property": ["r²SCAN relaxation in a fixed cell for the elastic constants, 8 runs (8 atoms, 140 k-points): from 7 s to 14 s (both of those: 4 steps) on 16 vCPUs, summing to 83 s."]}}